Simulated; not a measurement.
{"formula": "La4Mg", "space_group": "I4/m", "property": "electric field gradients and quadrupole couplings", "method": {"name": "r²SCAN", "program": "dft", "known_error": "In our tests on 74 crystals, 83 quadrupole couplings of various elements lay typically 10% from the measured ones, and within 25% four times in five, though small ones can be far off."}, "notes": ["The gradients are for atoms at rest. Vzz is the tensor's principal value of largest size. A coupling is the size of eQVzz/h, for the isotope's tabulated quadrupole moment Q (Stone, IAEA, INDC(NDS)-0833, 2021)."], "caution": "Some of these results are doubtful; see the notes after them.", "values": {"sites": {"La": {"Vzz_1e21_V_per_m2": -7.67, "asymmetry": 0.24, "Vzz_axis": "at right angles to c", "isotope": "139La", "quadrupole_coupling_size_MHz": 38.2, "highest_NQR_line_MHz": 8.14}, "Mg": {"Vzz_1e21_V_per_m2": 0.06, "asymmetry": 0.0, "isotope": "25Mg", "quadrupole_coupling_size_MHz": 0.289, "highest_NQR_line_MHz": 0.087}}}, "structure": {"cell": {"a": 8.193, "c": 5.09}, "sites": [["La", "8h", 0.1963, 0.3874, 0], ["Mg", "2a", 0, 0, 0]], "relaxed_in": "r²SCAN", "starting_structure": "a calculated one from the Alexandria database"}, "ground_state": {"method": "r²SCAN", "program": "dft", "energy_above_hull_meV_per_atom": 38, "magnetic_order": "none"}, "notes_on_the_results": {"notes": ["At Mg, a coarser mesh of k-points may change the gradient by up to a quarter, or by 0.04 × 10²¹ V/m² where it is small.", "The remaining notes are on the crystal's structure and ground state.", "The crystal lies 38 meV per atom above another structure of this formula, one from the Materials Project in space group I4/mmm."]}, "run_times": {"this_property": ["r²SCAN single point with electric field gradients (5 atoms, 2,592 k-points): 23 s on 16 vCPUs (Intel Xeon).", "r²SCAN single point with electric field gradients (5 atoms, 1,215 k-points): 27 s on 4 vCPUs (Intel Xeon).", "Together these used 7.9 vCPU-minutes."]}}